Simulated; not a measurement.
{"formula": "CsMgTiI6", "space_group": "C2", "property": "magnetic ground state among collinear orders", "method": {"name": "r²SCAN+U+rVV10 (U = 1.4 eV on Ti)", "program": "dft", "known_error": "On oxides and halides with a U in our tests, it told rightly whether a magnet has a net moment or is an antiferromagnet in 158 of 184, missed measured ordered moments by 0.3 μB on average, and gave an order to 10 of 11 that really have none. Its competing phases and elements may have used any of our builds. Put on one zero, their energies agreed within 0.13 meV per atom in nine of ten, but about one magnetic run in fifty ended in another state."}, "notes": ["The moments are spins alone, and a site's is that within a sphere whose radius is about 0.4 of its atom's shortest bond.", "The values with spin–orbit coupling rest on a further run, with no atom moved and the spins started along c. All the others leave it out.", "The crystal's structure is within 0.1 Å of space group P312.", "In our tests on five chlorides and bromides, the gap in r²SCAN with a U was up to 1.5 eV too narrow.", "A U can give moments to a compound with one d electron that really has none, as it does the metal SrVO₃, and VO₂, whose ions really pair.", "With a U, an order of the d orbitals can distort a crystal far more than it really does."], "caution": "Some of these results are doubtful; see the notes after them.", "values": {"magnetic_order": "ferromagnetic", "kind_of_order_is_decided_in_this_method": false, "net_moment_μB_per_formula_unit": 1.0, "magnetisation_T": 0.029, "site_moments_μB": {"Ti": 0.96}, "with_spin_orbit": {"sizes_of_spin_moments_μB": {"Ti": 0.96}, "net_spin_moment_μB_per_formula_unit": 1.0}, "without_it_on_the_same_k_points": {"sizes_of_spin_moments_μB": {"Ti": 0.96}, "net_spin_moment_μB_per_formula_unit": 1.0}, "list_of_orders": [{"order": "spins opposed in half of the Ti–Ti pairs at 7.36 Å and all at 8.62 Å", "energy_meV_per_magnetic_atom": -0.3}, {"order": "spins opposed in half of the Ti–Ti pairs at 7.36 Å and none at 8.62 Å", "energy_meV_per_magnetic_atom": -0.3}, {"order": "spins opposed in none of the Ti–Ti pairs at 7.36 Å and all at 8.62 Å", "energy_meV_per_magnetic_atom": 0.0}, {"order": "parallel spins", "energy_meV_per_magnetic_atom": 0}, {"order": "spins opposed in all of the Ti–Ti pairs at 7.36 Å and all at 8.62 Å", "energy_meV_per_magnetic_atom": 0.4}]}, "structure": {"cell": {"a": 7.385, "b": 12.724, "c": 8.623, "beta": 90.38}, "sites": [["Cs", "2a", 0, 0, 0], ["Mg", "2b", 0, 0.3303, 0.5], ["Ti", "2b", 0, 0.6673, 0.5], ["I", "4c", 0.1387, 0.5029, 0.6882], ["I", "4c", 0.1765, 0.8165, 0.6896], ["I", "4c", 0.1895, 0.1804, 0.6932]], "relaxed_in": "r²SCAN+U+rVV10 (U = 1.4 eV on Ti)", "starting_structure": "a calculated one from the Alexandria database"}, "ground_state": {"method": "r²SCAN+U+rVV10", "program": "dft", "energy_above_hull_meV_per_atom": 61}, "notes_on_the_results": {"notes": ["By their coarse meshes of k-points, the list's energies can be several meV off.", "The crystal's relaxation began in space group P312 with 9 atoms in the primitive cell, and didn't keep that symmetry.", "The magnetic order is undecided, since the lowest states are too close to rank with confidence. One of them has opposed spins and no net moment, and the values are for another. The spins lie 7.4 Å or more apart and hardly couple, so they would be paramagnetic at all but the lowest temperatures.", "No state is clearly lower than this one, of those found from seven collinear starts. The list's distances and energies, per Ti, are from rougher runs with fewer k-points, on the structure relaxed from parallel spins. With the full k-points, and relaxed only where that promised a gain, the best other state lies 0.3 meV per Ti lower. That is so slight that parallel spins are shown by convention. The gap depends on the order: in r²SCAN+U+rVV10 and on the same k-points, another state, with opposed spins and no net moment, has a gap that is 0.14 eV wider. The list leaves out further states, from +0.4 up.", "The electrons with a U may settle in several states, and this is the lowest that a search found in this cell. The orbitals with a U have less symmetry than the starting structure, and the atoms were free to follow."]}}